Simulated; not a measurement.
{"material": "amorphous In₃₂Zn₃₀Ga₂₂Ge₁₆ oxide", "family": "amorphous oxide semiconductors", "design": {"base": "In", "second": "Zn", "second_percent": 30, "third": "Ge", "third_percent": 16, "fourth": "Ga", "fourth_percent": 22}, "nominal_atomic_percent": {"Ga": 9.05, "Ge": 6.58, "In": 13.17, "O": 58.85, "Zn": 12.35}, "method": "One cell of this glass, which learned potentials quenched from the melt and DFT then relaxed. One cell's values scatter about the glass's. Springs kept the hot anions from pairing. So fast a quench leaves more disorder than a real glass has, and the composition may really crystallise or unmix. VASP then calculated the cells in r²SCAN+rVV10 at one k-point, without spin. A cell counts as relaxed if no force is over 0.15 eV/Å. A learned potential proposes how the ions follow a strain or a field, and directions in which it slides are pinned. That can leave one cell's modulus a fifth too high. The moduli are Voigt's averages, an upper bound. Neighbours are counted within 1.32 times the cation's usual distance to its three nearest anions, and their means are over the cations. The mean bond length averages each kind of bond's median. The formation energy is from the elements' crystals and molecules, whose runs had their own cutoff and k-meshes, with no correction. The electrons' responses are plain r²SCAN's. The spectrum is of independent electrons on a finer mesh, with the empty bands raised by HSE06's shift. Tauc's line is fitted where α is 30,000 to 200,000 per cm, and no gap is given where it ends well below the cells' lowest transitions. The index is at 633 nm, from ε∞ in a finite field, with that spectrum's dispersion.", "check_against_measurements": {"summary": "Against measurements on dense films and bulk glasses of oxides and oxynitrides, this method's mean error, and its root-mean-square error in a change, were: density 1% low and 5% (45 cases); Young's modulus 18% low and 21% (29 cases); index 1% high and 3% (34 cases); dielectric constant κ 3% low and 37% (76 cases); Tauc gap 13% low and 23% (31 cases, and 1 with no value). Over amorphous materials of all sorts, they were 1% high and 2% for 50 bond lengths, and 1% high and 13% for 53 coordination numbers. No formation energy or thermal conductivity was compared.", "properties": {"density": {"bar": "met", "least_change_taken_as_resolved": "12%"}, "Young's modulus": {"bar": "missed, with an error in a change of 21% (23% among films), against a bar of 11% and 64% for predicting no change", "least_change_taken_as_resolved": "26%"}, "refractive index": {"bar": "missed, with an error in a change of 4.1% among films, against a bar of 3.5% and 19% for predicting no change", "least_change_taken_as_resolved": "7%"}, "dielectric constant κ": {"bar": "missed, with an error in a change of 37% (45% among films), against a bar of 15% and 90% for predicting no change", "least_change_taken_as_resolved": "57%"}, "mean bond length": {"bar": "missed, with an error in a change of 2.7% among films, against a bar of 2% and 22% for predicting no change", "least_change_taken_as_resolved": "4%"}, "mean coordination number": {"bar": "missed, with an error in a change of 13% (15% among films), against a bar of 10% and 69% for predicting no change", "least_change_taken_as_resolved": "17%"}}}, "atoms_in_the_cell": {"Ga": 9, "Ge": 6, "In": 13, "O": 57, "Zn": 12}, "density_g_per_cm3": 5.598, "youngs_modulus_gpa": 94.059, "mean_coordination": 4.725, "mean_bond_length_angstrom": 1.996, "formation_energy_ev_per_atom": -1.774, "bulk_modulus_gpa": 83.491, "shear_modulus_gpa": 35.839, "failures": [], "structure_from_the_learned_potential": {"cubic_cell_side_angstrom": 10.825, "positions_angstrom": {"Ga": [[2.638, 7.542, 9.355], [3.015, 1.839, 0.809], [8.321, 5.775, 9.892], [8.621, 4.409, 6.904], [2.635, 8.357, 1.219], [4.726, 8.949, 7.337], [9.075, 2.309, 4.352], [7.399, 10.197, 1.84], [0.595, 0.465, 0.465]], "Ge": [[8.085, 1.409, 7.347], [9.628, 3.462, 1.03], [7.238, 5.103, 4.163], [1.114, 3.661, 8.033], [3.839, 2.34, 4.549], [1.662, 9.113, 6.969]], "In": [[6.922, 10.377, 5.043], [8.301, 7.358, 6.599], [4.984, 10.427, 10.308], [0.55, 1.153, 5.929], [1.869, 5.347, 0.535], [5.464, 2.508, 7.607], [1.249, 3.406, 3.119], [6.682, 2.281, 2.581], [1.732, 10.537, 3.384], [3.907, 5.362, 6.576], [2.067, 7.192, 3.955], [7.282, 7.262, 1.549], [10.396, 8.372, 0.96]], "O": [[0.256, 4.365, 1.505], [6.035, 4.136, 3.266], [5.44, 9.003, 5.691], [6.253, 9.669, 3.174], [5.066, 1.363, 3.765], [10.746, 0.072, 4.208], [4.474, 1.536, 9.133], [1.905, 4.833, 6.949], [6.678, 6.192, 5.447], [8.746, 9.02, 2.208], [0.953, 5.376, 4.011], [0.429, 10.321, 7.302], [6.624, 9.214, 0.435], [10.141, 1.885, 0.417], [9.26, 1.398, 6.094], [8.779, 3.126, 2.544], [3.4, 3.622, 0.747], [5.815, 9.548, 8.652], [3.26, 3.65, 3.526], [3.518, 8.818, 10.469], [1.624, 1.549, 2.068], [8.601, 4.108, 10.631], [4.2, 7.214, 7.822], [9.048, 6.915, 0.343], [7.549, 3.031, 7.794], [7.21, 1.013, 0.992], [10.306, 3.776, 7.426], [1.652, 2.076, 7.483], [6.662, 6.59, 10.299], [3.372, 5.972, 10.004], [8.466, 8.998, 5.35], [3.832, 6.33, 4.772], [4.373, 0.643, 1.154], [5.682, 6.78, 2.716], [2.842, 6.529, 2.046], [7.872, 1.007, 3.793], [2.037, 0.97, 10.294], [1.375, 7.808, 8.068], [1.547, 3.933, 9.662], [8.069, 5.713, 8.068], [4.42, 3.215, 5.952], [10.089, 10.147, 10.529], [9.555, 5.907, 5.759], [0.009, 2.891, 4.688], [3.216, 9.088, 2.904], [8.049, 3.785, 5.144], [2.525, 1.18, 4.831], [3.143, 9.971, 7.521], [1.774, 8.816, 5.272], [1.295, 7.392, 0.085], [8.303, 5.926, 3.029], [8.577, 0.496, 8.702], [1.186, 9.771, 1.448], [0.135, 7.849, 3.118], [4.823, 4.435, 8.28], [8.679, 8.34, 8.383], [6.543, 0.867, 6.662]], "Zn": [[5.182, 6.18, 9.261], [4.33, 5.34, 2.923], [9.882, 9.785, 8.575], [10.026, 6.252, 3.716], [9.771, 9.243, 3.974], [5.44, 7.584, 4.427], [7.212, 8.503, 9.541], [3.622, 3.898, 9.69], [2.729, 0.825, 8.513], [0.356, 4.812, 5.74], [8.641, 0.885, 10.538], [4.589, 10.468, 2.807]]}}, "structure_relaxed_by_dft": {"cubic_cell_side_angstrom": 10.805, "positions_angstrom": {"Ga": [[2.663, 7.535, 9.32], [3.023, 1.841, 0.834], [8.308, 5.784, 9.864], [8.596, 4.401, 6.877], [2.642, 8.339, 1.211], [4.734, 8.952, 7.334], [9.043, 2.301, 4.311], [7.416, 10.214, 1.861], [0.604, 0.476, 0.487]], "Ge": [[8.066, 1.397, 7.325], [9.599, 3.469, 1.018], [7.188, 5.099, 4.14], [1.111, 3.657, 8.029], [3.833, 2.318, 4.557], [1.666, 9.111, 6.946]], "In": [[6.895, 10.372, 5.021], [8.249, 7.342, 6.583], [5.002, 10.433, 10.312], [0.533, 1.164, 5.914], [1.864, 5.342, 0.522], [5.462, 2.519, 7.604], [1.241, 3.402, 3.109], [6.631, 2.268, 2.546], [1.725, 10.49, 3.403], [3.911, 5.356, 6.562], [2.063, 7.174, 3.94], [7.259, 7.283, 1.554], [10.39, 8.355, 0.964]], "O": [[0.248, 4.37, 1.499], [5.992, 4.106, 3.253], [5.42, 9.003, 5.672], [6.251, 9.612, 3.162], [5.078, 1.331, 3.799], [10.711, 0.077, 4.194], [4.475, 1.56, 9.148], [1.905, 4.835, 6.95], [6.624, 6.165, 5.452], [8.755, 9.015, 2.209], [0.956, 5.359, 4.003], [0.428, 10.316, 7.284], [6.632, 9.214, 0.444], [10.123, 1.888, 0.417], [9.217, 1.377, 6.047], [8.732, 3.133, 2.523], [3.404, 3.632, 0.771], [5.829, 9.558, 8.645], [3.254, 3.615, 3.516], [3.536, 8.823, 10.448], [1.612, 1.535, 2.076], [8.584, 4.101, 10.578], [4.194, 7.216, 7.821], [9.044, 6.903, 0.353], [7.543, 3.022, 7.787], [7.175, 1.027, 0.948], [10.277, 3.748, 7.414], [1.648, 2.073, 7.466], [6.652, 6.594, 10.299], [3.371, 5.949, 9.981], [8.432, 8.989, 5.358], [3.808, 6.326, 4.768], [4.399, 0.664, 1.191], [5.685, 6.735, 2.724], [2.836, 6.506, 2.038], [7.854, 0.97, 3.715], [2.056, 0.964, 10.289], [1.372, 7.8, 8.042], [1.542, 3.909, 9.667], [8.016, 5.707, 8.041], [4.396, 3.209, 5.958], [10.08, 10.127, 10.516], [9.524, 5.901, 5.747], [10.803, 2.891, 4.673], [3.224, 9.048, 2.916], [8.01, 3.772, 5.118], [2.52, 1.149, 4.837], [3.145, 9.973, 7.508], [1.771, 8.814, 5.244], [1.296, 7.385, 0.068], [8.273, 5.923, 3.016], [8.575, 0.479, 8.673], [1.204, 9.744, 1.454], [0.142, 7.828, 3.119], [4.832, 4.436, 8.267], [8.689, 8.3, 8.368], [6.511, 0.873, 6.641]], "Zn": [[5.187, 6.161, 9.257], [4.312, 5.305, 2.884], [9.888, 9.748, 8.565], [10.005, 6.214, 3.69], [9.747, 9.212, 3.983], [5.395, 7.584, 4.406], [7.231, 8.513, 9.53], [3.637, 3.86, 9.678], [2.728, 0.836, 8.502], [0.35, 4.814, 5.739], [8.634, 0.874, 10.509], [4.583, 10.424, 2.828]]}}, "run_times": ["melt and quench on the learned potential PET-MAD-S 1.6 (with VASP's single points, to correct its pressure), 6 runs (97 to 102 atoms): 2,535 to 3,964 s each on 16 vCPUs (AMD EPYC, Intel Xeon).", "r²SCAN+rVV10 relaxation in VASP, 6 runs (97 to 102 atoms): 662 to 3,869 s each on 16 vCPUs (AMD EPYC, Intel Xeon).", "r²SCAN response to a field in VASP, 4 runs (97 to 102 atoms): 2,030 to 5,111 s each on 16 vCPUs (AMD EPYC, Intel Xeon).", "r²SCAN+rVV10 force constants in VASP, 4 runs (97 to 102 atoms): 1,969 to 3,055 s each on 16 vCPUs (AMD EPYC).", "r²SCAN+rVV10 elastic constants in VASP, 6 runs (97 to 102 atoms): 3,086 to 4,285 s each on 16 vCPUs (AMD EPYC, Intel Xeon).", "HSE06 levels in VASP, 4 runs (97 to 102 atoms): 241 to 507 s each on 16 vCPUs (AMD EPYC, Intel Xeon).", "r²SCAN optical spectrum in VASP, 4 runs (97 to 102 atoms): 1,964 to 2,450 s each on 16 vCPUs (AMD EPYC)."]}